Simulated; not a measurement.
{"formula": "CdGa2Te4", "space_group": "I-4", "property": "refractive index and optical absorption", "method": {"name": "r²SCAN+rVV10 by independent particles, moved to HSE06's gap, without excitons, local fields, phonons or spin–orbit coupling", "program": "dft", "known_error": "In our tests on 54 crystals with direct gaps over 1.2 eV, it missed the refractive index measured below the gap by 3% on average, while Abbe numbers were about a quarter too high, and absorption near the edge was often only half the measured."}, "notes": ["If p, d or f levels of Te form a band edge, spin–orbit coupling mixes them, which can shrink the spread between polarisations.", "The onsets share the error of HSE06's gap. In our tests on 150 semiconductors to which it gave 1 to 4 eV, HSE06 missed the measured gap by 0.3 eV on average, and was up to about 1 eV too narrow in ionic ones.", "The remaining notes are on the crystal's structure and ground state.", "The gap in r²SCAN+rVV10 is typically 20 to 30% too narrow, by our tests.", "With spin–orbit coupling a gap in r²SCAN+rVV10 is usually too narrow, so it needn't be nearer the real one than the gap without."], "caution": "Some of these results are doubtful; see the notes after them.", "structure": {"cell": {"a": 6.166, "c": 11.767}, "sites": [["Cd", "2a", 0, 0, 0], ["Ga", "2b", 0, 0, 0.5], ["Ga", "2c", 0, 0.5, 0.25], ["Te", "8g", 0.2238, 0.2481, 0.6386]], "relaxed_in": "r²SCAN+rVV10", "starting_structure": "a measured one from the Crystallography Open Database"}, "values": {"refractive_index_at_long_wavelengths": 2.93, "electronic_permittivity": 8.58, "refractive_index_at_589_nm": 3.47, "refractive_index_at_589_nm_by_polarisation": {"across c": 3.47, "along c": 3.48}, "birefringence_at_long_wavelengths": 0.003, "birefringence_at_589_nm": 0.014, "abbe_number": null, "onset_of_direct_absorption_at_1_per_μm_eV": 2.07, "onset_above_band_gap_eV": 0.05, "onset_of_direct_absorption_at_10_per_μm_eV": 2.64, "direct_absorption_at_589_nm_per_μm": 1.3, "efficiency_of_an_ideal_solar_cell_0.5_μm_thick_by_direct_absorption_percent": 20.3}, "measured": ["Measured: refractive index 3 (spectroscopic ellipsometry)."], "ground_state": {"method": "r²SCAN+rVV10", "program": "dft", "energy_above_hull_meV_per_atom": 0, "magnetic_order": "none"}, "notes_on_the_results": {"notes": ["Every transition is moved up by 0.37 eV, which makes the least direct gap 2.02 eV, as in HSE06. That is also its band gap.", "The transition across r²SCAN+rVV10's least direct gap, at Γ, is allowed: its Kane energy 2|p|²/m is 7.68 eV, as a mean over polarisations (12 across c and 0.00 along c). That is summed over the 2 transitions within about 0.03 eV of the lowest.", "Some polarisation reaches 1 per μm at 2.04 eV, and at 2.19 eV all of them do, a spread of 0.14 eV. By axis, it is first reached at 2.04 eV across c and 2.19 eV along c.", "Up to 9 eV, the mean ε₂, smoothed, has peaks of 10 at 3.0 eV and 13 at 5.1 eV.", "Light of 589 nm lies above the direct gap, so the index there is the real part of a complex one, which we haven't tested and which can change fast with the wavelength. The mean index rises by 0.6358 from 656 to 486 nm, for an Abbe number of 3.9, which doesn't count, since the crystal absorbs at or near those wavelengths.", "Sunlight (AM1.5G) offers 14.2 mA/cm² above the band gap of 2.02 eV, of which a film 500 nm thick on a mirror, with no reflection at its front, absorbs 12.9. With only the radiative loss of a perfect absorber with that gap, a film's efficiency would be 20.3%.", "Spin–orbit coupling, which is left out, narrows the least direct gap by 0.31 eV, and may move the onsets by as much. The absorption at 589 nm could then be much stronger. A solar cell's efficiency could be far from this one."]}, "run_times": {"this_property": ["HSE06 single point with band energies (7 atoms, 4×4×4 k-mesh, bands at 1 k-point): 20 s on 16 vCPUs (AMD EPYC 9R45).", "r²SCAN+rVV10 single point with independent-particle optics, 2 runs (7 atoms, 75 k-points): 30 s (1 k-point for the optics, 15 empty bands) and 2.3 min (40 empty bands) on 4 vCPUs (AMD EPYC).", "Together these used 17 vCPU-minutes."]}}